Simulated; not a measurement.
{"formula": "YIn2IO8", "space_group": "Cmmm", "property": "band gap", "method": {"name": "HSE06, without phonons or spin–orbit coupling, but for the values that name the coupling", "program": "dft", "known_error": "In our tests on 31 oxides and halides of Zn, Cd, Ga, In, Ge, Sn or Sb, HSE06's gap was nearly always narrower than the measured one, by 0.55 eV on average."}, "notes": ["The change that spin–orbit coupling makes to the gap is from HSE06 made self-consistent with it.", "Coordinates of k are in the reciprocal axes of the conventional cell."], "values": {"band_gap_eV": 1.8, "gap_type": "indirect", "valence_top_at": "zone-boundary point k = (0, 0, 0.5)", "conduction_bottom_at": "Γ", "least_direct_gap_eV": 1.87, "least_direct_gap_at": "Γ", "band_gap_with_spin_orbit_eV": 1.81, "least_direct_gap_with_spin_orbit_eV": 1.88}, "structure": {"cell": {"a": 6.83, "b": 6.9, "c": 6.655}, "sites": [["Y", "2a", 0, 0, 0], ["In", "4l", 0, 0.5, 0.2492], ["I", "2d", 0, 0, 0.5], ["O", "4g", 0.3118, 0, 0], ["O", "4h", 0.2811, 0, 0.5], ["O", "8n", 0, 0.1837, 0.2922]], "relaxed_in": "r²SCAN", "starting_structure": "a calculated one from the Alexandria database"}, "ground_state": {"method": "r²SCAN", "program": "dft", "energy_above_hull_meV_per_atom": 63, "band_gap_eV": 0.83, "band_gap_with_spin_orbit_eV": 0.84, "magnetic_order": "none"}, "run_times": {"this_property": ["HSE06 single point with band energies (12 atoms, 108 k-points, bands at 2 k-points): 26 s on 16 vCPUs (Intel Xeon).", "HSE06 single point (12 atoms, 32 k-points): 12 s on 16 vCPUs (Intel Xeon).", "HSE06+SOC single point (12 atoms, 32 k-points): 68 s on 16 vCPUs (Intel Xeon).", "Together these used 28 vCPU-minutes."]}}